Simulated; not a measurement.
{"formula": "LiAcIr2Ga2", "space_group": "P-3m1", "property": "electric field gradients and quadrupole couplings", "method": {"name": "r²SCAN", "program": "dft", "known_error": "These runs use's own PAW data, which differ from the ground state's."}, "notes": ["The gradients are for atoms at rest. Vzz is the tensor's principal value of largest size. A coupling is the size of eQVzz/h, for the isotope's tabulated quadrupole moment Q (Stone, IAEA, INDC(NDS)-0833, 2021).", "Spin–orbit coupling is left out, which can move the gradients at and beside Ir. In our tests it moved some heavy elements' by next to nothing, and Bi's in Bi₂Se₃ by over half.", "We haven't compared a gradient at Ac with measurement, so the known error doesn't cover it."], "caution": "Some of these results are doubtful; see the notes after them.", "structure": {"cell": {"a": 4.301, "c": 7.167}, "sites": [["Li", "1a", 0, 0, 0], ["Ac", "1b", 0, 0, 0.5], ["Ir", "2d", "1/3", "2/3", 0.2023], ["Ga", "2d", "1/3", "2/3", 0.8421]], "relaxed_in": "r²SCAN", "starting_structure": "a calculated one from the Alexandria database"}, "values": {"sites": {"Li": {"Vzz_1e21_V_per_m2": 0.01}, "Ac": {"Vzz_1e21_V_per_m2": -27.4, "asymmetry": 0.0}, "Ir": {"Vzz_1e21_V_per_m2": 8.77, "asymmetry": 0.0, "Vzz_axis": "along c (towards a neighbouring Ga)", "isotope": "191Ir", "quadrupole_coupling_size_MHz": 173, "highest_NQR_line_MHz": 86.5}, "Ga": {"Vzz_1e21_V_per_m2": 5.93, "asymmetry": 0.0, "isotope": "69Ga", "quadrupole_coupling_size_MHz": 24.5, "highest_NQR_line_MHz": 12.3}}}, "ground_state": {"method": "r²SCAN", "program": "dft", "energy_above_hull_meV_per_atom": 0, "magnetic_order": "none"}, "notes_on_the_results": {"notes": ["By Löwdin's projections in the DFT code, Ir's d orbitals hold 8.21 electrons, and dxy + dx²−y² − (dxz + dyz)/2 − dz² is −0.05, with z along the axis of Vzz. These counts move charge from anions to cations, so they compare only between sites with like neighbours, and to about 0.03 electron. A positive imbalance makes Vzz more positive, but uneven p orbitals, which aren't counted, often outweigh it.", "The gradient at Ir is less sure than the known error says.", "At Li, Ac and Ga, a coarser mesh of k-points may change the gradient by up to a quarter, or by 0.04 × 10²¹ V/m² where it is small.", "At Li the asymmetry comes out as 0.00, and 7Li's coupling and highest NQR line as 0.014 and 0.007 MHz. Only Vzz is given as a value, and it shows only that the gradient is near zero, since in a metal so small a one may be mostly the k-mesh's noise."]}, "run_times": {"this_property": ["r²SCAN single point with electric field gradients (6 atoms, 4,356 k-points): 26 s on 4 vCPUs (Intel Xeon).", "r²SCAN single point with electric field gradients on a coarser k-mesh as a check (6 atoms, 1,944 k-points): 37 s on 4 vCPUs (Intel Xeon).", "r²SCAN single point (6 atoms, 972 k-points): 29 s on 4 vCPUs (Intel Xeon).", "Together these used 6.1 vCPU-minutes."]}}